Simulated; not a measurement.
{"formula": "Ca2FeAl2Si3O13", "space_group": "P2_1/m", "property": "effective masses", "method": {"name": "r²SCAN+U without spin–orbit coupling or phonons, as the bare bands' conductivity masses, averaged over each edge's carriers at 300 K", "program": "The DFT code and BoltzTraP2 26.3.1"}, "notes": ["A carrier's mass is the harmonic mean over directions.", "The distance to the next band is the least at one k-point, among the states within 0.1 eV of the edge.", "The moments are held in their order, which a real crystal may have lost at 300 K. Another order, even of nearly the same energy, can halve or double a heavy mass.", "Values are capped at 50 mₑ. A heavier mass is only rough, and the interpolation's noise can make it far too light.", "These masses can depend strongly on the U, and with the same U two codes differed by a quarter in one of our tests. Real carriers in such a crystal may hop as small polarons, which are left out.", "The remaining notes are on the crystal's structure and ground state.", "In our tests on oxides, the gap in r²SCAN with a U missed measured ones by 0.5 eV on average, and was about as often too wide as too narrow.", "r²SCAN+U can choose the wrong magnetic order, or give one to a crystal that really has none."], "caution": "Some of these results are doubtful; see the notes after them.", "values": {"electron_mass_mₑ": "over 50", "electron_masses_by_direction_mₑ": {"along a": 46, "normal to the ab plane": "over 50", "along b": "over 50"}, "electron_density_of_states_mass_mₑ": 12, "effective_density_of_conduction_states_at_300_K_per_cm3": 1e+21, "distance_to_the_next_conduction_band_of_its_spin_eV": 0.1, "hole_mass_mₑ": 41, "hole_masses_by_direction_mₑ": {"at 10° from a": 23, "at 10° from the normal to the ab plane": 34, "along b": "over 50"}, "hole_density_of_states_mass_mₑ": 9.6, "effective_density_of_valence_states_at_300_K_per_cm3": 7.5e+20, "distance_to_the_next_valence_band_of_its_spin_eV": 0.17}, "structure": {"cell": {"a": 8.845, "b": 5.673, "c": 10.124, "beta": 114.81}, "sites": [["Ca", "2e", 0.1091, 0.25, 0.3615], ["Ca", "2e", 0.6563, 0.25, 0.0729], ["Fe", "2e", 0.4299, 0.25, 0.7275], ["Al", "2a", 0, 0, 0], ["Al", "2d", 0.5, 0, 0.5], ["Si", "2e", 0.0743, 0.25, 0.7658], ["Si", "2e", 0.3648, 0.25, 0.177], ["Si", "2e", 0.7915, 0.25, 0.4472], ["O", "2e", 0.1648, 0.25, 0.0752], ["O", "2e", 0.2712, 0.25, 0.8127], ["O", "2e", 0.3922, 0.25, 0.3495], ["O", "2e", 0.5687, 0.25, 0.6237], ["O", "2e", 0.829, 0.25, 0.3081], ["O", "2e", 0.8512, 0.25, 0.9649], ["O", "2e", 0.9777, 0.25, 0.5863], ["O", "4f", 0.0068, 0.0217, 0.8218], ["O", "4f", 0.3059, 0.5093, 0.5416], ["O", "4f", 0.455, 0.0215, 0.1411]], "relaxed_in": "r²SCAN+U (U = 2.5 eV on Fe)", "starting_structure": "a calculated one from the Materials Project"}, "ground_state": {"method": "r²SCAN+U", "program": "dft", "energy_above_hull_meV_per_atom": 58, "magnetic_order": "antiferromagnetic"}, "notes_on_the_results": {"notes": ["Electrons: 46.0 mₑ along a, 240 normal to the ab plane and 270 along b, with a harmonic mean of 100. Their density-of-states mass, with all bands and valleys, is 11.7 mₑ. At the edge's own wavevector, the next band of its spin lies 0.14 eV higher. Among the states within 0.1 eV of the edge, that vertical distance falls to about 0.10 eV.", "Holes: 23.4 mₑ at 10° from a, 34.1 at 10° from the normal to the ab plane and 880 along b, with a harmonic mean of 40.9. Their density-of-states mass, with all bands and valleys, is 9.62 mₑ. At the edge's own wavevector, the next band of its spin lies 0.28 eV lower. Among the states within 0.1 eV of the edge, that vertical distance falls to about 0.17 eV.", "The gap of these bands, 0.61 eV, is well under HSE06's, 1.90, but HSE06 can overstate the gaps of such compounds, so either may be the nearer.", "The magnetic cell is twice as large as the crystal's primitive cell. That folds the bands, so the next band can be the same one, brought from another wavevector."], "on_the_method": {"known_error": "We have no test on magnets or on bands as narrow as its electrons' and holes', whose masses depend strongly on the functional and the U, and whose real carriers often hop as small polarons."}}, "run_times": {"this_property": ["r²SCAN+U single point with band energies, 6 runs (84 atoms, 48 k-points, spin-polarised): from 2.5 min (bands at 37 k-points) to 7.1 min (bands at 160 k-points) on 16 vCPUs (AMD EPYC), summing to 32 min.", "BoltzTraP2, band interpolation and Boltzmann transport (84 atoms, 12 bands, 44 irreducible k-points): 3 s on 4 vCPUs (AMD EPYC).", "Together these used 8.4 vCPU-hours."]}}